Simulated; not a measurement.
{"formula": "W8Mo2Fe", "space_group": "C2/m", "property": "relaxed structure and formation energy", "method": {"name": "r²SCAN", "program": "dft", "known_error": "On magnetic metals in our tests, it missed measured formation enthalpies by 0.08 eV per atom and volumes by 2% on average. Its competing phases and elements may have used any of our builds. Put on one zero, their energies agreed within 0.13 meV per atom in nine of ten, but about one magnetic run in fifty ended in another state."}, "notes": ["A learned potential took the relaxation's first steps, and DFT finished it. No distortion of lower symmetry was looked for, except any that an order of spins or orbitals brings, so the crystal may be unstable against one.", "The values with spin–orbit coupling rest on a further run, with no atom moved and the spins started along c. All the others leave it out.", "The hull is built from a list of measured and predicted phases of these elements, in the same method. Most of those were relaxed by a learned potential and then loosely by DFT, which in a few left the potential's cell as it was.", "In our tests the cohesive energies of 22 transition metals missed by 0.4 eV per atom on average, and a compound carries its elements' errors in proportion.", "The states at the Fermi level are averaged over about 0.1 eV.", "A label such as W1 counts that element's sites, in the structure's order.", "The formation energy is relative to bcc W, bcc Mo and ferromagnetic bcc Fe.", "Our list of phases has no other structure of this formula, so none was compared.", "r²SCAN puts the magnetic metals Cr, Fe and Co too low in energy beside many of their compounds, so one that has been made can seem unstable, most of all where that element is among its competing phases. In our tests, the formation energies of CoSb, Co₂P, Zr₂Co, HfCo₂, FeGe, FeSi and Cr₃Si lay about 0.1 to 0.2 eV per atom above measured ones, but those of Pt's alloys with Cr or Fe (CrPt₃, FePt, FePt₃ and Fe₃Pt) lay about as far below.", "r²SCAN can give a metal moments that are too large, or that the real one lacks, and can choose the wrong order."], "caution": "Some of these results are doubtful; see the notes after them.", "values": {"formation_energy_eV_per_atom": 0.07, "energy_above_hull_meV_per_atom": 73, "cohesive_energy_eV_per_atom": 7.17, "band_gap_eV": 0.0, "states_at_fermi_level_per_eV_per_atom": 0.41, "unenhanced_sommerfeld_coefficient_mJ_per_K2_per_mol_of_atoms": 0.97, "density_g_per_cm3": 16.69, "volume_Å3_per_atom": 15.55, "magnetic_order": "antiferromagnetic", "kind_of_order_is_decided_in_this_method": true, "net_moment_μB_per_formula_unit": 0.0, "formation_energy_with_spin_orbit_eV_per_atom": 0.077, "band_gap_with_spin_orbit_eV": 0.0, "states_at_fermi_level_with_spin_orbit_per_eV_per_atom": 0.39, "dimensions_of_bonding": 3, "is_polar": false, "nearest_neighbours_Å": {"W–Fe": 2.7, "W–W": 2.71, "Mo–Mo": 2.73}, "neighbours": {"W1": "10 W (6 at 2.71 to 2.76 and 4 at 3.14 to 3.16 Å), 3 Mo (2 at 2.74 and 1 at 3.13 Å) and 1 Fe at 3.12 Å", "W2": "10 W (6 at 2.71 to 2.76 and 4 at 3.15 to 3.17 Å), 3 Mo (2 at 2.73 and 1 at 3.15 Å) and 1 Fe at 3.12 Å", "W3": "2 Fe at 2.70 Å, 9 W (4 at 2.71 and 5 at 3.10 to 3.17 Å) and 3 Mo (2 at 2.74 and 1 at 3.16 Å)", "W4": "2 Fe at 2.70 Å, 11 W (6 at 2.71 to 2.76 and 5 at 3.10 to 3.17 Å) and 1 Mo at 3.17 Å", "Mo": "4 Mo (2 at 2.73 and 2 at 3.16 Å) and 10 W (6 at 2.73 to 2.74 and 4 at 3.13 to 3.17 Å)", "Fe": "12 W (8 at 2.70 and 4 at 3.12 Å) and 2 Fe at 3.16 Å"}, "lowest_mixture_of_other_formulas": [{"formula": "W7Mo", "space_group": "R-3m", "share_of_atoms": 0.727, "formation_energy_eV_per_atom": -0.003, "structure_is_from": "Alexandria"}, {"formula": "WMo", "space_group": "Pm-3m", "share_of_atoms": 0.182, "formation_energy_eV_per_atom": -0.008, "structure_is_from": "OQMD"}, {"formula": "Fe", "share_of_atoms": 0.091}], "energy_above_that_mixture_meV_per_atom": 73}, "structure": {"cell": {"a": 16.002, "b": 3.157, "c": 7.017, "beta": 105.23}, "sites": [["W", "4i", 0.0904, 0, 0.4512], ["W", "4i", 0.1803, 0, 0.9081], ["W", "4i", 0.3651, 0, 0.8209], ["W", "4i", 0.4556, 0, 0.2698], ["Mo", "4i", 0.2726, 0, 0.3631], ["Fe", "2a", 0, 0, 0]], "relaxed_in": "r²SCAN", "before_relaxation": {"source": "a calculated one from the Alexandria database", "space_group": "C2/m", "cell": {"a": 16.076, "b": 3.177, "c": 7.053, "beta": 105.3}, "sites": [["W", "4i", 0.0904, 0, 0.4511], ["W", "4i", 0.1805, 0, 0.9081], ["W", "4i", 0.3657, 0, 0.8216], ["W", "4i", 0.4558, 0, 0.2693], ["Mo", "4i", 0.2726, 0, 0.3631], ["Fe", "2a", 0, 0, 0]]}}, "notes_on_the_results": {"notes": ["A non-collinear magnetic order, of which none was calculated, is likely to be lower."]}, "run_times": {"relaxation_and_ground_state": ["The learned potential PET-OMat, first guess at the structure, which DFT may not use (11 atoms): 9 s on 4 vCPUs (AMD EPYC).", "r²SCAN single point (11 atoms, 60 k-points, spin-polarised): 10 s on 4 vCPUs (AMD EPYC).", "r²SCAN single point, 16 runs: from 10 s (11 atoms, 320 k-points, light settings) to 2.4 min (44 atoms, 120 k-points, spin-polarised, light settings) on 16 vCPUs (Intel Xeon), summing to 11 min.", "r²SCAN relaxation, 3 runs (spin-polarised): from 25 s (11 atoms, 240 k-points, 5 steps) to 92 s (22 atoms, 280 k-points, 4 steps) on 16 vCPUs (Intel Xeon), summing to 2.9 min.", "r²SCAN single point with band energies (22 atoms, 280 k-points, bands at 205 k-points, spin-polarised): 2.4 min on 16 vCPUs (Intel Xeon).", "r²SCAN single point with density of states (22 atoms, 56 k-points, 448-point k-mesh for the density of states, spin-polarised): 30 s on 16 vCPUs (Intel Xeon).", "r²SCAN+SOC single point with density of states (22 atoms, 56 k-points, 448-point k-mesh for the density of states): 3.7 min on 16 vCPUs (Intel Xeon).", "Together these used 5.4 vCPU-hours."]}}